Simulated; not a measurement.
{"formula": "V14MoRh", "space_group": "P4/mmm", "property": "electric field gradients and quadrupole couplings", "method": {"name": "r²SCAN", "program": "dft", "known_error": "In our tests on 74 crystals, none a known magnet or with a U, 83 quadrupole couplings lay typically 10% from the measured ones, but small ones can be far off, and in four salts with nearly degenerate d orbitals Fe's Mössbauer splittings were mostly 1.6 to 3 times too large."}, "notes": ["The gradients are those of the magnetic state, whose order, uneven filling of the orbitals or slight distortion can give a site a gradient or an asymmetry that the structure's symmetry forbids. An NQR line leaves out the hyperfine field of that order, which would split it.", "The remaining notes are on the crystal's structure and ground state.", "r²SCAN can give a metal moments that are too large, or that the real one lacks, and can choose the wrong order."], "caution": "Some of these results are doubtful; see the notes after them.", "structure": {"cell": {"a": 5.974, "c": 5.992}, "sites": [["V", "1a", 0, 0, 0], ["V", "1c", 0.5, 0.5, 0], ["V", "2e", 0, 0.5, 0.5], ["V", "2f", 0, 0.5, 0], ["V", "8r", 0.2495, 0.2495, 0.2471], ["Mo", "1b", 0, 0, 0.5], ["Rh", "1d", 0.5, 0.5, 0.5]], "relaxed_in": "r²SCAN", "starting_structure": "a guess, made by putting other elements into another crystal's structure, and relaxing or resizing it with learned potentials"}, "values": {"sites": null}, "ground_state": {"method": "r²SCAN", "program": "dft", "energy_above_hull_meV_per_atom": 10, "magnetic_order": "ferromagnetic", "kind_of_order_is_decided_in_this_method": false}, "notes_on_the_results": {"notes": ["The gradients are for atoms at rest. Vzz is the tensor's principal value of largest size, in 10²¹ V/m², and η its asymmetry. C_Q is the size of eQVzz/h, for ⁵¹V, which has spin 7/2 and Q = −52 mb (Stone, IAEA, INDC(NDS)-0833, 2021). A site's number counts its element's sites in the structure's order. None is given as a value, since a gradient at V didn't settle.", "At V1, Vzz = +0.053 along c and η = 0, so ⁵¹V has C_Q = 0.067 MHz and its highest NQR line at 0.014 MHz. A coarser mesh of k-points changes it by 25%.", "At V2, Vzz = +3.57 along c and η = 0, so ⁵¹V has C_Q = 4.49 MHz and its highest NQR line at 0.961 MHz.", "At V3, Vzz = +3.37 at right angles to c and η = 0.12, so ⁵¹V has C_Q = 4.24 MHz and its highest NQR line at 0.907 MHz.", "The gradient at V4 didn't settle, since its Vzz of about +0.23 changes by 0.07 on a coarser mesh of k-points.", "At V5, Vzz = ±0.29 and η = 0.98, so ⁵¹V has C_Q = 0.370 MHz and its highest NQR line at 0.071 MHz. A coarser mesh of k-points changes it by 16%.", "By Löwdin's projections, V2's d orbitals hold 4.05 electrons, and dxy + dx²−y² − (dxz + dyz)/2 − dz² is +0.01, with z along the axis of Vzz; V3's d orbitals hold 4.03 electrons, and dxy + dx²−y² − (dxz + dyz)/2 − dz² is +0.03, with z along the axis of Vzz; V5's d orbitals hold 4.00 electrons, and dxy + dx²−y² − (dxz + dyz)/2 − dz² is −0.06, with z along the axis of Vzz. These counts move charge from anions to cations, so they compare only between sites with like neighbours, and to about 0.03 electron. A positive imbalance makes Vzz more positive, but uneven p orbitals, which aren't counted, often outweigh it.", "Vzz at other sites: Mo −1.47, Rh −0.23. Vzz at Rh is unsure, since it changes much with the k-points.", "At another element's site that isn't called unsure, a coarser mesh of k-points may change the gradient by up to a quarter, or by 0.04 × 10²¹ V/m² where it is small.", "The remaining notes are on the crystal's structure and ground state.", "The magnetic order is undecided, since the lowest states are too close to rank with confidence."]}, "run_times": {"this_property": ["r²SCAN single point with electric field gradients, 2 runs (16 atoms, spin-polarised): 54 s (432 k-points) and 2.2 min (864 k-points) on 16 vCPUs (AMD EPYC).", "r²SCAN single point (16 atoms, 1,024 k-points, spin-polarised): 2.3 min on 16 vCPUs (AMD EPYC).", "Together these used 86 vCPU-minutes."]}}